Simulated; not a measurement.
{"formula": "Ca2LaGeN", "space_group": "P4/mmm", "property": "plasma frequency and Fermi velocity", "method": {"name": "r²SCAN", "program": "The DFT code and BoltzTraP2 26.3.1", "known_error": "In our tests on 28 metals, its plasma frequencies missed the measured ones by 13% in the median and were mostly too high, most of all in the magnets Fe and FeSn, at 1.7 and 2.6 times the measured."}, "notes": ["BoltzTraP2 interpolated the bands from 2730 irreducible k-points. The sums over the Fermi surface are at 300 K, without spin–orbit coupling. The plasma frequency is Drude's, unscreened. All electrons are taken to have one mean free path λ, which isn't calculated. Correlations that make electrons heavier are left out."], "caution": "Some of these results are doubtful; see the notes after them.", "structure": {"cell": {"a": 4.802, "c": 5.012}, "sites": [["Ca", "2e", 0, 0.5, 0.5], ["La", "1a", 0, 0, 0], ["Ge", "1c", 0.5, 0.5, 0], ["N", "1b", 0, 0, 0.5]], "relaxed_in": "r²SCAN", "starting_structure": "a calculated one from the Alexandria database"}, "values": {"plasma_frequency_eV": 0.76, "rms_fermi_velocity_1e5_m_per_s": 4.93, "resistivity_times_mean_free_path_1e-16_ohm_m2": 450, "lowest_plasma_frequency_eV": 0.4, "highest_plasma_frequency_eV": 0.88, "resistivity_times_mean_free_path_along_best_axis_1e-16_ohm_m2": 344, "resistivity_times_mean_free_path_along_worst_axis_1e-16_ohm_m2": null}, "ground_state": {"method": "r²SCAN", "program": "dft", "energy_above_hull_meV_per_atom": 0, "magnetic_order": "none"}, "notes_on_the_results": {"notes": ["The plasma frequency is 0.88 eV in the ab plane and 0.40 along c, with a root mean square of 0.76. On their own k-mesh, these sums have 0.021 states per eV and atom at the Fermi level.", "The resistivity times λ is 344 × 10⁻¹⁶ Ω m² in the ab plane and 1200 along c, with a harmonic mean of 450. A product of over 999 isn't given as a value, since it is only rough, and the k-mesh's noise can make it far too low.", "In this method it has few carriers, whose number rests on a slight overlap of the bands, so these figures are only rough.", "The remaining notes are on the crystal's structure and ground state.", "The ground state's bands, in r²SCAN, touch or overlap only slightly, and that functional can close a real gap."]}, "run_times": {"this_property": ["r²SCAN single point with band energies, 6 runs (5 atoms, 360 k-points): from 15 s (bands at 70 k-points) to 22 s (bands at 320 k-points) on 4 vCPUs (AMD EPYC), summing to 1.8 min.", "r²SCAN single point with band energies, 3 runs (5 atoms, 360 k-points): from 8 s (bands at 420 k-points) to 27 s (bands at 2,730 k-points) on 16 vCPUs (AMD EPYC), summing to 47 s.", "BoltzTraP2, band interpolation and Boltzmann transport, 5 runs (5 atoms, 3 bands): from 2 s (70 irreducible k-points) to 47 s (2,730 irreducible k-points) on 4 vCPUs (Intel Xeon), summing to 65 s.", "Together these used 24 vCPU-minutes."]}}